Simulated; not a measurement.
{"subject": "Diffusion of Sn along the coincidence interface of Ir(111) with O-terminated α-quartz SiO2(0001)", "series": ["Solutes and the host's own atoms diffusing along the coincidence interface of Ir(111) with O-terminated α-quartz SiO2(0001), in which the moving element changes", "Diffusion of Sn along interfaces of Ir (fcc), in which the liner or cap changes"], "method": "Plane-wave PAW r²SCAN, at a cutoff of 570 eV, with no spin–orbit coupling, zero-point energy, tunnelling or entropy. The periodic cell has 146 sites and one defect, 9.8 Å from its images. Its size is fixed, as are the atoms at its second interface, 12.7 Å away through the Ir and 11.2 Å on the other side. The perfect crystal's cell has 108 sites, and meshes that are about as dense. A learned potential proposed the defect's forms and the hops between them, some of several atoms at once, from 4.5 Å into the Ir, where heights are negative, to 1.0 Å beyond the interface. The guest wasn't tried on the sites of the SiO2 or inside that, where it may lie lower. An optimiser of ours then relaxed on r²SCAN's forces the forms that might be lowest, and the forms and saddles of the lowest routes, aiming at 0.03 eV/Å, on 6 k-points and with a Gaussian smearing of 0.25 eV. Those runs had no spin. It passed by those of the host's hops that the potential, corrected by the case's DFT results, put about 0.3 eV or more under their route's top. For some lesser hop it found only a path that stays under the route's top, and no saddle. Hops in which atoms pass from site to site in a ring round the cell were left out. Each relaxed hop was traced from end to end, in steps that move no atom by more than about 1 Å, so a short one may have no points but its ends and its top. No frequencies were calculated. Each energy is a single point on 31 k-points, with a search for lower electronic states, extrapolated from a smearing of 0.15 eV. There the program solves a few k-points and interpolates to the rest, and the search's trials take a coarser mesh. The other methods are such single points on r²SCAN's deciding structures, on 31 k-points, scaled to their own volume of Ir: PBEsol (510 eV, lengths × 0.9959) and RPBE (510 eV, lengths × 1.011). Lengths, charges and moments are r²SCAN's. A route is a chain of hops that carries Sn on without end, at least partly along the named direction, and its migration barrier is its highest point over that defect's lowest form. A guest and its vacancy or extra atom travel together, within about half the cell's width, so routes on which they part are left out. Each activation energy counts from the lowest state in its own cell, so where the interface binds the mover it can have a higher one than the crystal and still carry more. An activation energy adds the cost of forming that defect from the lowest state of Sn in the same cell, with the host's atoms taken from or given to the perfect crystal.", "known_errors": "In random cases without a gap, a second search, twice as hard and on another potential, changed the easiest direction's value by 0.03 eV on average (2% of the mean value), and by over 0.1 eV in 4 of 32, and the other direction's by 0.02 eV on average (1% of the mean value), and by over 0.1 eV in 3 of 32. In tests, mostly of metals' grain boundaries, a new search in a cell of about twice the area changed the easiest direction's value by 0.15 eV on average (8% of the mean value), and by over 0.1 eV in 7 of 12, and the other direction's by 0.13 eV on average (6% of the mean value), and by over 0.1 eV in 3 of 11. One ordered boundary or interface at 0 K isn't a real one, which is more disordered and has many routes.", "lab_check": "This sort missed its lab check, of activation energies along wires' interfaces. Differences between liners or caps were off by 0.39 eV, or 128% of their measured size. Real liners and caps are often amorphous, and ours are crystals.", "clean_interface": {"method": "r²SCAN", "surface_cells_of_wire_and_partner": [13, 4], "angle_between_their_shortest_lattice_vectors_deg": 13.9, "wire_strain_percent": 0, "partner_principal_strains_percent": [-0.4, -0.4], "wire_thickness_A": 12.7, "partner_thickness_A": 11.1, "wire_atoms_in_a_full_layer": 13, "wire_atoms_added_at_the_interface": 0, "wires_outer_layers": [{"atoms": 13, "spacing_from_the_partners_first_layer_A": 1.86}], "pairs_across_the_interface": {"Ir-O": {"shortest_A": 1.94, "within_2.48_A": {"pairs_per_nm2": 14.4, "mean_A": 2.1}}, "Ir-Si": {"shortest_A": 3.01, "within_3.02_A": {"pairs_per_nm2": 1.2, "mean_A": 3.01}}}, "work_of_parting_one_layer_within_the_wire_J_m2": 5.17, "partner": "Every layer of it has distorted, by 0.25 to 0.74 Å.", "found_by": "learned potentials' searches over translations and the number of the wire's atoms, with the lowest forms relaxed in r²SCAN. The orientation and termination were chosen, and the interface was kept sharp."}, "doubts": ["Some of these results are doubtful; see the notes after them."], "in_the_perfect_crystal": [{"defect": "Sn on a site", "searched": {"PET-MAD": {"starts": 5, "forms": 1}, "r²SCAN": {"forms": 1}}, "forms": [{"form": "A", "Sn": {"neighbours_A": {"Ir": [2.76, 2.76, 2.76, 2.76, 2.76, 2.76, 2.76, 2.76, 2.76, 2.76, 2.76, 2.76]}, "next_atom_beyond_those_A": 3.84, "Voronoi_volume_A3": 14.9, "from_the_nearest_Ir_site_A": 0.0, "Bader_charge_e": 1.2}, "over_the_lowest_form_eV": {"r²SCAN": 0.0}}], "lowest_form_over_the_lowest_state_of_Sn_here_eV": {"r²SCAN": 0.0, "PBEsol": 0.0, "RPBE": 0.0}}, {"defect": "Sn in place of Ir, with one Ir vacancy", "searched": {"PET-MAD": {"starts": 20, "forms": 4, "paths": 8}, "r²SCAN": {"forms": 2, "paths": 2}}, "forms": [{"form": "A", "Sn": {"neighbours_A": {"Ir": [2.68, 2.68, 2.68, 2.68, 2.76, 2.76, 2.85, 2.85, 2.85, 2.85, 2.92]}, "next_atom_beyond_those_A": 3.67, "Voronoi_volume_A3": 16.5, "from_the_nearest_Ir_site_A": 0.2, "Bader_charge_e": 1.15}, "emptiest_Ir_site_before_it_was_emptied": {"neighbours_A": {"Ir": [2.72, 2.72, 2.72, 2.72, 2.72, 2.72, 2.72, 2.72, 2.72, 2.72, 2.72, 2.72]}, "next_atom_beyond_those_A": 3.84, "Voronoi_volume_A3": 14.2}, "nearest_atom_to_that_site_now_A": 2.52, "Sn_to_that_A": 2.52, "over_the_lowest_form_eV": {"r²SCAN": 0.0}}, {"form": "B", "Sn": {"neighbours_A": {"Ir": [2.75, 2.76, 2.76, 2.76, 2.76, 2.77, 2.77, 2.77, 2.77, 2.77, 2.78, 2.78]}, "next_atom_beyond_those_A": 3.83, "Voronoi_volume_A3": 15.0, "from_the_nearest_Ir_site_A": 0.01, "Bader_charge_e": 1.18}, "emptiest_Ir_site_before_it_was_emptied": {"neighbours_A": {"Ir": [2.72, 2.72, 2.72, 2.72, 2.72, 2.72, 2.72, 2.72, 2.72, 2.72, 2.72, 2.72]}, "next_atom_beyond_those_A": 3.84, "Voronoi_volume_A3": 14.2}, "nearest_atom_to_that_site_now_A": 2.64, "Sn_to_that_A": 4.7, "over_the_lowest_form_eV": {"r²SCAN": 0.46}}], "lowest_form_over_the_lowest_state_of_Sn_here_eV": {"r²SCAN": 1.21, "PBEsol": 1.41, "RPBE": 1.12}, "main_hops": [{"hop": 1, "between_forms": ["A", "A"], "atoms_that_move_A": [["Sn", 2.32]], "Sn_at_the_top": {"neighbours_A": {"Ir": [2.5, 2.51, 2.51, 2.51]}, "next_atom_beyond_those_A": 3.02, "Voronoi_volume_A3": 18.4, "Bader_charge_e": 1.15}, "top_over_its_two_ends_eV": {"r²SCAN": [0.81, 0.81]}, "top_over_the_lowest_form_eV": {"r²SCAN": 0.81}}, {"hop": 2, "between_forms": ["A", "B"], "atoms_that_move_A": [["Ir", 2.61]], "Ir_at_the_top": {"neighbours_A": {"Ir": [2.48, 2.49, 2.49, 2.5, 2.87, 2.91, 2.94, 2.95]}, "next_atom_beyond_those_A": 3.42, "Voronoi_volume_A3": 17.7, "Bader_charge_e": 0.06}, "top_over_its_two_ends_eV": {"r²SCAN": [2.67, 2.21]}, "top_over_the_lowest_form_eV": {"r²SCAN": 2.67}}], "lowest_route_in_any_direction": {"hops_in_a_repeat": 7, "repeat_A": 2.72, "highest_hop": 2, "migration_barrier_eV": {"r²SCAN": 2.67, "PBEsol": 2.8, "RPBE": 2.5}}}, {"defect": "Sn as an interstitial, or on a site beside an interstitial Ir atom", "not_calculated": "The learned potential put this defect's forms, and any routes that it found, over 1 eV above another's."}], "at_the_interface": [{"defect": "Sn on a site", "searched": {"PET-MAD": {"starts": 42, "forms": 27}, "r²SCAN": {"forms": 2}}, "forms": [{"form": "A", "Sn": {"height_A": -0.1, "neighbours_A": {"O": [1.98, 2.17]}, "next_atom_beyond_those_A": 2.78, "Voronoi_volume_A3": 15.5, "from_the_nearest_Ir_site_A": 0.58, "Bader_charge_e": 1.56}, "host_atoms_well_off_their_sites": 1, "over_the_lowest_form_eV": {"r²SCAN": 0.0}}], "lowest_form_over_the_lowest_state_of_Sn_here_eV": {"r²SCAN": 0.0, "PBEsol": 0.0, "RPBE": 0.0}}, {"defect": "Sn in place of Ir, with one Ir vacancy", "searched": {"PET-MAD": {"starts": 292, "forms": 293, "paths": 387}, "r²SCAN": {"forms": 29, "paths": 16, "further_tops_looked_at": 11}}, "forms": [{"form": "A", "Sn": {"height_A": -0.19, "neighbours_A": {"O": [1.99, 2.08]}, "next_atom_beyond_those_A": 2.69, "Voronoi_volume_A3": 15.5, "from_the_nearest_Ir_site_A": 0.52, "Bader_charge_e": 1.59}, "emptiest_Ir_site_before_it_was_emptied": {"height_A": -1.0, "neighbours_A": {"O": [2.06]}, "next_atom_beyond_those_A": 2.62, "Voronoi_volume_A3": 13.9}, "nearest_atom_to_that_site_now_A": 2.19, "Sn_to_that_A": 2.91, "host_atoms_well_off_their_sites": 1, "over_the_lowest_form_eV": {"r²SCAN": 0.0}}, {"form": "B", "Sn": {"height_A": -0.26, "neighbours_A": {"O": [1.99, 2.21]}, "next_atom_beyond_those_A": 2.72, "Voronoi_volume_A3": 16.6, "from_the_nearest_Ir_site_A": 0.47, "Bader_charge_e": 1.51}, "emptiest_Ir_site_before_it_was_emptied": {"height_A": -0.96, "neighbours_A": {"O": [2.18]}, "next_atom_beyond_those_A": 2.65, "Voronoi_volume_A3": 14.3}, "nearest_atom_to_that_site_now_A": 2.56, "Sn_to_that_A": 2.56, "host_atoms_well_off_their_sites": 1, "over_the_lowest_form_eV": {"r²SCAN": 0.08}}, {"form": "C", "Sn": {"height_A": -0.73, "neighbours_A": {"O": [2.11]}, "next_atom_beyond_those_A": 2.69, "Voronoi_volume_A3": 15.9, "from_the_nearest_Ir_site_A": 0.24, "Bader_charge_e": 1.32}, "emptiest_Ir_site_before_it_was_emptied": {"height_A": -1.0, "neighbours_A": {"O": [2.06]}, "next_atom_beyond_those_A": 2.62, "Voronoi_volume_A3": 13.9}, "nearest_atom_to_that_site_now_A": 2.06, "Sn_to_that_A": 2.63, "over_the_lowest_form_eV": {"r²SCAN": 0.56}}, {"form": "D", "Sn": {"height_A": -0.7, "neighbours_A": {"O": [2.19]}, "next_atom_beyond_those_A": 2.68, "Voronoi_volume_A3": 17.1, "from_the_nearest_Ir_site_A": 0.29, "Bader_charge_e": 1.31}, "emptiest_Ir_site_before_it_was_emptied": {"height_A": -0.95, "neighbours_A": {"O": [2.15]}, "next_atom_beyond_those_A": 2.64, "Voronoi_volume_A3": 14.3}, "nearest_atom_to_that_site_now_A": 2.45, "Sn_to_that_A": 2.65, "over_the_lowest_form_eV": {"r²SCAN": 0.9}}, {"form": "E", "Sn": {"height_A": -0.79, "neighbours_A": {"O": [2.04]}, "next_atom_beyond_those_A": 2.71, "Voronoi_volume_A3": 15.7, "from_the_nearest_Ir_site_A": 0.18, "Bader_charge_e": 1.33}, "emptiest_Ir_site_before_it_was_emptied": {"height_A": -0.96, "neighbours_A": {"O": [2.18]}, "next_atom_beyond_those_A": 2.65, "Voronoi_volume_A3": 14.3}, "nearest_atom_to_that_site_now_A": 2.51, "Sn_to_that_A": 2.79, "over_the_lowest_form_eV": {"r²SCAN": 1.0}}, {"form": "F", "Sn": {"height_A": -0.72, "neighbours_A": {"O": [2.1]}, "next_atom_beyond_those_A": 2.7, "Voronoi_volume_A3": 16.0, "from_the_nearest_Ir_site_A": 0.24, "Bader_charge_e": 1.32}, "emptiest_Ir_site_before_it_was_emptied": {"height_A": -0.97, "neighbours_A": {"O": [2.09]}, "next_atom_beyond_those_A": 2.63, "Voronoi_volume_A3": 14.1}, "nearest_atom_to_that_site_now_A": 2.3, "Sn_to_that_A": 2.82, "over_the_lowest_form_eV": {"r²SCAN": 1.04}}], "main_hops": [{"hop": 1, "between_forms": ["E", "F"], "atoms_that_move_A": [["Sn", 2.82]], "Sn_at_the_top": {"height_A": -0.49, "neighbours_A": {"O": [2.05, 2.11]}, "next_atom_beyond_those_A": 2.52, "Voronoi_volume_A3": 17.8, "Bader_charge_e": 1.53}, "top_over_its_two_ends_eV": {"r²SCAN": [1.33, 1.28]}, "top_over_the_lowest_form_eV": {"r²SCAN": 2.33}}, {"hop": 2, "between_forms": ["one that isn't listed", "E"], "atoms_that_move_A": [["Ir", 2.75]], "Ir_at_the_top": {"height_A": -1.03, "neighbours_A": {"O": [2.21], "Ir": [2.45, 2.62, 2.71, 2.74], "Sn": [2.53]}, "next_atom_beyond_those_A": 3.19, "Voronoi_volume_A3": 18.0, "Bader_charge_e": 0.09}, "top": "A saddle that converged only to 0.20 eV/Å.", "top_over_the_lowest_form_eV": {"r²SCAN": 2.71}}, {"hop": 3, "between_forms": ["C", "D"], "atoms_that_move_A": [["Ir", 2.83], ["O", 0.82], ["O", 0.81]], "Ir_at_the_top": {"height_A": -0.98, "neighbours_A": {"O": [1.95]}, "next_atom_beyond_those_A": 2.44, "Voronoi_volume_A3": 17.3, "Bader_charge_e": 0.23}, "top_over_its_two_ends_eV": {"r²SCAN": [2.22, 1.88]}, "top_over_the_lowest_form_eV": {"r²SCAN": 2.78}}, {"hop": 4, "between_forms": ["one that isn't listed", "one that isn't listed"], "atoms_that_move_A": [["Ir", 2.68]], "Ir_at_the_top": {"height_A": -0.98, "neighbours_A": {"O": [2.09], "Ir": [2.42, 2.46]}, "next_atom_beyond_those_A": 2.73, "Voronoi_volume_A3": 17.8, "Bader_charge_e": 0.19}, "top_over_the_lowest_form_eV": {"r²SCAN": 2.78}}], "lowest_route_along_[-101]": {"hops_in_a_repeat": 21, "repeat_A": {"[-101]": 6.8, "[1-21]": 7.06}, "highest_hop": 4, "migration_barrier_eV": {"r²SCAN": 2.78, "PBEsol": 2.64, "RPBE": 2.6}}, "lowest_route_along_[1-21]": {"hops_in_a_repeat": 21, "repeat_A": {"[-101]": 6.8, "[1-21]": 7.06}, "highest_hop": 4, "migration_barrier_eV": {"r²SCAN": 2.78, "PBEsol": 2.64, "RPBE": 2.6}}}, {"defect": "Sn as an interstitial, or on a site beside an interstitial Ir atom", "searched": {"PET-MAD": {"starts": 311, "paths": 92}, "r²SCAN": {"paths": 5, "further_tops_looked_at": 8}}, "lowest_route_along_[-101]": {"hops_in_a_repeat": 7, "repeat_A": {"[-101]": 9.52, "[1-21]": 2.35}, "highest_hop": 1}, "lowest_route_along_[1-21]": {"hops_in_a_repeat": 7, "repeat_A": {"[-101]": 9.52, "[1-21]": 2.35}, "highest_hop": 1}}], "result": {"in the perfect crystal": {"carried_in_r²SCAN_by": "Sn in place of Ir, with one Ir vacancy", "activation_energy_eV": {"r²SCAN": 3.88, "PBEsol": 4.21, "RPBE": 3.62}}, "along [-101]": {"carried_in_r²SCAN_by": "Sn as an interstitial, or on a site beside an interstitial Ir atom", "activation_energy_eV": {"r²SCAN": 2.21, "PBEsol": 2.01, "RPBE": 2.37}}, "along [1-21]": {"carried_in_r²SCAN_by": "Sn as an interstitial, or on a site beside an interstitial Ir atom", "activation_energy_eV": {"r²SCAN": 2.21, "PBEsol": 2.01, "RPBE": 2.37}}, "segregation_energy_eV_negative_if_bound": {"r²SCAN": -2.14, "PBEsol": -1.99, "RPBE": -2.03}, "easiest_top_over_the_lowest_state_in_the_perfect_crystal_eV": {"r²SCAN": 0.07, "PBEsol": 0.02, "RPBE": 0.34}, "easiest_direction_less_the_perfect_crystal_eV": {"r²SCAN": -1.67, "PBEsol": -2.2, "RPBE": -1.25}, "agreement": "The methods agree on the sign. In r²SCAN, PBEsol and RPBE the activation energy is lower along the interface. They span 0.95 eV, or 43% of the largest.", "with_the_segregation_energy_counted": {"about": "That difference plus the segregation energy is the change in the activation energy of the flux of Sn, while it's dilute and in equilibrium with the perfect crystal. A strongly bound one soon fills its sites, and then gains less.", "easiest_direction_less_the_perfect_crystal_eV": {"r²SCAN": -3.81, "PBEsol": -4.2, "RPBE": -3.28}, "agreement": "The methods agree on the sign. In r²SCAN, PBEsol and RPBE that flux has a lower activation energy along the interface. They span 0.92 eV, or 22% of the largest."}, "log10_rates": {"about": "The common logarithm of (kT/h) exp(−E/kT), per second, with that activation energy as E. The prefactor is assumed, and entropies and correlation are left out, so it may be off by a few powers of ten.", "at_100_C": {"easiest direction": {"r²SCAN": -17.0, "PBEsol": -14.3, "RPBE": -19.1, "spread": 4.8}, "perfect crystal": {"r²SCAN": -39.5, "PBEsol": -44.0, "RPBE": -36.0, "spread": 8.0}}, "at_400_C": {"easiest direction": {"r²SCAN": -3.4, "PBEsol": -1.9, "RPBE": -4.6, "spread": 2.7}, "perfect crystal": {"r²SCAN": -15.9, "PBEsol": -18.4, "RPBE": -14.0, "spread": 4.4}}}}, "structures": {"of": "Sn as an interstitial, or on a site beside an interstitial Ir atom, at the interface, relaxed in r²SCAN", "cell_A": [[9.5154, 2.3545, 0.0], [-6.7967, 7.0634, 0.0], [0.8996, 0.0481, 23.8872]], "interface_at_z_A": 11.94, "symbols": "Si Si Si Si O O O O O O O O Ir Ir Ir Ir Ir Ir Ir Ir Ir Ir Ir Ir Ir O O O O O O O O Si Si Si Si O O O O O O O O Si Si Si Si O O O O O O O O Si Si Si Si O O O O O O O O Si Si Si Si O O O O O O O O Ir Ir Ir Ir Ir Ir Ir Ir Ir Ir Ir Ir Ir Ir Ir Ir Ir Ir Ir Ir Ir Ir Ir Ir Ir Ir Ir Ir Ir Ir Ir Ir Ir Ir Ir Ir Ir Ir Ir Ir Ir Ir Ir Ir Ir Ir Ir Ir Ir Ir Ir Ir Ir Ir Ir Ir Ir Ir Ir Ir Ir Ir Ir Ir Ir Sn", "lowest_form_A": [[6.92, 3.02, 21.11], [3.66, 5.94, 20.97], [1.98, 1.24, 21.06], [-1.11, 5.53, 21.12], [6.95, 1.86, 22.28], [3.87, 4.54, 21.79], [-5.1, 6.9, 21.82], [-1.07, 4.18, 21.99], [-1.36, 6.79, 22.16], [1.69, 2.42, 22.22], [2.85, 6.95, 21.95], [6.92, 4.42, 21.89], [-5.23, 6.78, 23.82], [-0.68, 2.0, 0.01], [-2.09, 4.31, 0.05], [-2.53, 6.75, 23.87], [1.99, 2.03, 0.01], [0.62, 4.4, 0.06], [-0.79, 6.67, 0.04], [4.71, 2.02, 0.02], [4.2, 4.46, 23.78], [2.86, 6.81, 23.87], [7.37, 2.01, 0.01], [6.94, 4.45, 23.86], [4.71, 6.74, 0.04], [-2.02, 7.56, 13.06], [2.15, 5.2, 13.1], [0.37, 0.03, 12.58], [6.84, 5.48, 13.24], [0.75, 7.49, 13.04], [3.41, 2.76, 13.21], [5.48, 7.78, 12.87], [0.31, 2.62, 13.06], [1.17, 6.24, 13.93], [4.52, 1.78, 13.94], [6.12, 6.75, 13.9], [0.18, 1.18, 13.76], [5.72, 2.92, 14.26], [2.13, 6.73, 15.15], [1.42, 0.9, 14.74], [-2.66, 5.18, 15.07], [-0.05, 5.37, 14.53], [3.94, 1.48, 15.41], [4.7, 6.06, 14.72], [8.35, 3.22, 14.6], [6.95, 3.06, 15.38], [3.48, 6.23, 15.86], [2.43, 1.28, 15.92], [-1.16, 5.24, 15.68], [6.89, 1.76, 16.32], [3.33, 4.73, 16.41], [-4.28, 7.12, 16.93], [-1.02, 3.87, 16.52], [-1.07, 6.48, 16.66], [1.89, 2.59, 16.68], [3.87, 7.26, 16.97], [6.68, 4.35, 16.33], [-0.46, 7.76, 17.41], [2.51, 3.82, 17.5], [4.16, 8.63, 17.74], [7.43, 5.35, 17.37], [-1.66, 8.33, 18.32], [1.28, 4.67, 18.11], [2.79, 9.44, 17.97], [6.32, 6.24, 18.14], [0.79, 7.26, 18.32], [3.54, 3.32, 18.63], [-4.62, 5.93, 19.12], [-1.23, 2.22, 18.48], [1.27, 5.94, 19.13], [4.42, 2.21, 19.41], [-3.56, 4.77, 19.46], [9.14, 3.4, 19.14], [5.61, 2.92, 20.2], [2.82, 6.02, 19.59], [0.96, 1.6, 19.85], [-2.22, 5.47, 19.97], [0.32, 5.73, 20.4], [3.47, 1.4, 20.44], [5.21, 6.29, 20.61], [8.22, 2.67, 20.23], [-4.83, 5.97, 2.13], [0.61, 1.24, 2.19], [-0.75, 3.59, 2.19], [-2.12, 5.93, 2.2], [3.32, 1.25, 2.13], [1.99, 3.61, 2.18], [0.61, 5.97, 2.13], [-0.76, 8.31, 2.22], [4.67, 3.62, 2.11], [3.31, 5.96, 2.15], [1.98, 8.32, 2.11], [7.41, 3.61, 2.11], [6.03, 5.94, 2.17], [-3.49, 5.17, 4.38], [-4.86, 7.51, 4.37], [0.6, 2.81, 4.39], [-0.77, 5.16, 4.37], [-2.13, 7.52, 4.39], [3.31, 2.8, 4.36], [1.95, 5.17, 4.38], [0.59, 7.52, 4.36], [6.02, 2.81, 4.37], [4.66, 5.16, 4.38], [3.3, 7.51, 4.39], [8.74, 2.81, 4.36], [-2.13, 2.81, 4.36], [-2.14, 4.38, 6.58], [-3.5, 6.74, 6.61], [1.94, 2.03, 6.61], [0.57, 4.38, 6.61], [-0.78, 6.75, 6.59], [4.65, 2.03, 6.58], [3.29, 4.38, 6.6], [1.92, 6.74, 6.59], [7.36, 2.04, 6.6], [6.0, 4.38, 6.57], [4.65, 6.74, 6.6], [-6.23, 6.74, 6.58], [-0.79, 2.04, 6.62], [-0.81, 3.59, 8.85], [-2.16, 5.96, 8.83], [3.27, 1.23, 8.86], [1.9, 3.59, 8.87], [0.55, 5.95, 8.82], [-0.8, 8.29, 8.84], [4.63, 3.57, 8.76], [3.25, 5.96, 8.79], [1.89, 8.31, 8.78], [7.36, 3.63, 8.83], [6.02, 5.98, 8.78], [-4.88, 5.96, 8.76], [0.55, 1.26, 8.78], [0.49, 2.83, 11.06], [-0.82, 5.16, 10.95], [-2.14, 7.53, 11.04], [3.26, 2.77, 11.0], [1.9, 5.16, 10.99], [0.55, 7.52, 11.03], [6.0, 2.83, 10.92], [4.63, 5.17, 10.85], [3.25, 7.5, 10.88], [8.68, 2.82, 10.94], [-2.24, 2.86, 11.12], [-3.57, 5.21, 10.94], [1.85, 0.48, 10.95], [4.18, 4.64, 13.22]], "top_of_the_easiest_route_A": [[6.92, 3.02, 21.11], [3.66, 5.94, 20.97], [1.98, 1.24, 21.06], [-1.11, 5.53, 21.12], [6.95, 1.86, 22.28], [3.87, 4.54, 21.79], [-5.1, 6.9, 21.82], [-1.07, 4.18, 21.99], [-1.36, 6.79, 22.16], [1.69, 2.42, 22.22], [2.85, 6.95, 21.95], [6.92, 4.42, 21.89], [-5.23, 6.78, 23.82], [-0.68, 2.0, 0.01], [-2.09, 4.31, 0.05], [-2.53, 6.75, 23.87], [1.99, 2.03, 0.01], [0.62, 4.4, 0.06], [-0.79, 6.67, 0.04], [4.71, 2.02, 0.02], [4.2, 4.46, 23.78], [2.86, 6.81, 23.87], [7.37, 2.01, 0.01], [6.94, 4.45, 23.86], [4.71, 6.74, 0.04], [-1.92, 7.71, 13.09], [1.95, 5.07, 12.99], [-0.35, 0.4, 12.98], [5.18, 5.32, 12.94], [0.74, 7.42, 13.0], [3.25, 2.72, 13.01], [4.15, 7.74, 13.05], [-1.57, 2.73, 13.19], [0.97, 6.05, 13.84], [4.31, 1.88, 13.93], [5.09, 6.66, 13.84], [-0.91, 1.54, 13.99], [5.3, 2.84, 14.73], [1.73, 6.42, 15.22], [0.7, 1.81, 14.72], [-3.04, 5.05, 14.35], [-0.4, 5.26, 14.27], [3.18, 1.24, 15.0], [4.42, 6.13, 15.21], [7.89, 3.17, 15.2], [6.46, 2.85, 15.85], [3.06, 5.99, 16.01], [1.81, 1.23, 15.85], [-1.68, 5.05, 15.24], [6.54, 1.4, 16.48], [2.9, 4.46, 16.51], [-5.22, 6.75, 16.19], [-1.6, 3.63, 16.07], [-1.62, 6.2, 16.41], [1.78, 2.16, 17.12], [3.22, 6.98, 17.28], [6.26, 4.03, 16.93], [-0.82, 7.25, 17.37], [2.41, 3.52, 17.73], [3.78, 8.43, 17.59], [7.24, 5.26, 17.37], [-1.86, 7.88, 18.43], [1.2, 4.21, 18.53], [2.59, 9.39, 18.06], [6.29, 6.29, 18.15], [0.48, 6.64, 18.1], [3.67, 3.13, 18.62], [-4.56, 6.06, 18.7], [-1.12, 2.37, 18.37], [1.2, 5.68, 19.19], [4.46, 1.99, 19.44], [-3.61, 4.91, 19.36], [9.15, 3.51, 19.13], [5.7, 2.73, 20.12], [2.74, 5.91, 19.62], [1.02, 1.61, 19.81], [-2.24, 5.52, 19.97], [0.34, 5.77, 20.52], [3.5, 1.34, 20.56], [5.12, 6.49, 20.52], [8.27, 2.84, 20.28], [-4.79, 5.96, 2.13], [0.66, 1.23, 2.19], [-0.71, 3.58, 2.19], [-2.08, 5.93, 2.21], [3.36, 1.25, 2.13], [2.04, 3.6, 2.18], [0.65, 5.96, 2.12], [-0.7, 8.3, 2.22], [4.72, 3.6, 2.12], [3.36, 5.95, 2.14], [2.02, 8.32, 2.11], [7.45, 3.6, 2.11], [6.08, 5.93, 2.16], [-3.4, 5.15, 4.38], [-4.76, 7.49, 4.36], [0.69, 2.8, 4.38], [-0.68, 5.15, 4.36], [-2.03, 7.5, 4.4], [3.4, 2.8, 4.36], [2.05, 5.15, 4.37], [0.69, 7.5, 4.37], [6.13, 2.79, 4.37], [4.75, 5.14, 4.37], [3.4, 7.49, 4.39], [8.84, 2.79, 4.36], [-2.04, 2.79, 4.35], [-2.01, 4.35, 6.59], [-3.36, 6.71, 6.6], [2.07, 2.01, 6.59], [0.71, 4.36, 6.59], [-0.64, 6.72, 6.61], [4.8, 2.02, 6.57], [3.43, 4.36, 6.61], [2.07, 6.71, 6.6], [7.51, 2.01, 6.6], [6.14, 4.37, 6.58], [4.79, 6.7, 6.57], [-6.09, 6.7, 6.59], [-0.66, 2.01, 6.59], [-0.63, 3.57, 8.77], [-1.96, 5.95, 8.79], [3.52, 1.26, 8.75], [2.11, 3.59, 8.81], [0.76, 5.94, 8.82], [-0.59, 8.27, 8.85], [4.82, 3.59, 8.82], [3.46, 5.91, 8.89], [2.11, 8.26, 8.86], [7.55, 3.58, 8.81], [6.19, 5.91, 8.82], [-4.71, 5.88, 8.74], [0.73, 1.22, 8.74], [0.76, 2.79, 10.92], [-0.61, 5.1, 10.93], [-1.94, 7.51, 11.05], [3.48, 2.82, 10.97], [2.09, 5.12, 11.03], [0.75, 7.48, 11.04], [6.21, 2.8, 10.94], [4.91, 5.16, 11.02], [3.57, 7.52, 11.04], [8.91, 2.78, 10.95], [-1.89, 2.78, 11.09], [-3.26, 5.16, 10.9], [2.19, 0.38, 10.75], [1.71, 1.05, 13.02]]}, "notes_on_the_results": {"doubts": ["For Sn in place of Ir, with one Ir vacancy, at the interface: in this narrow cell it can travel through its periodic image, by a closed row of displaced atoms or by leaving a part of itself behind, which is no lone defect's route. Such forms, and the hops whose proposed paths do so, were set aside. ", "For Sn as an interstitial, or on a site beside an interstitial Ir atom, at the interface: in its lowest form the two sides have sheared by 0.4 Å, which one defect couldn't do to a wide interface, so its energy depends on the cell's coverage.", "For Sn as an interstitial, or on a site beside an interstitial Ir atom, at the interface: the host can rebuild around it into a structure that is 0.40 eV lower in r²SCAN, at the relaxations' settings. That was set aside, so its forms here are only metastable, and a route through rebuilt ones might have a lower top."]}, "run_times": ["search for forms and paths on the learned potential PET-MAD, 38 runs (107 to 147 atoms): 2 to 4,527 s each on 8 vCPUs (AMD EPYC, Intel Xeon).", "search for forms and paths on the learned potential PET-MAD, 3 runs (145 to 147 atoms): 1,978 to 6,816 s each on 16 vCPUs (AMD EPYC, Intel Xeon).", "force constants on the learned potential PET-MAD, from which DFT's optimiser starts, 25 runs (145 to 147 atoms): 43 to 225 s each on 8 vCPUs (AMD EPYC, Intel Xeon).", "r²SCAN relaxations of forms, paths and saddles in the DFT code, 40 runs (145 to 147 atoms): 13 to 443 s each on one H100.", "r²SCAN single point, with a search for lower electronic states, in the DFT code, 21 runs (107 to 147 atoms): 47 to 82 s each on one H100.", "PBEsol stresses of the perfect crystal, for its lattice, in the DFT code (1 atoms): 5 s on 16 vCPUs (AMD EPYC).", "PBEsol single point, with a search for lower electronic states, in the DFT code, 10 runs (107 to 147 atoms): 23 to 39 s each on one H100.", "RPBE stresses of the perfect crystal, for its lattice, in the DFT code (1 atoms): 5 s on 16 vCPUs (AMD EPYC).", "RPBE single point, with a search for lower electronic states, in the DFT code, 10 runs (107 to 147 atoms): 24 to 48 s each on one H100.", "r²SCAN single point, with a search for lower electronic states, in the DFT code, 2 runs (108 to 146 atoms): 48 to 49 s each on one H200.", "PBEsol single point, with a search for lower electronic states, in the DFT code, 2 runs (108 to 146 atoms): 22 s each on one H200.", "RPBE single point, with a search for lower electronic states, in the DFT code, 2 runs (108 to 146 atoms): 22 to 29 s each on one H200.", "r²SCAN relaxations of forms, paths and saddles in the DFT code, 5 runs (107 to 108 atoms): 376 to 874 s each on 8 vCPUs (AMD EPYC 9755)."]}